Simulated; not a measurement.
{"formula": "YNi3As2", "space_group": "P-3m1", "property": "Bader charges", "method": {"name": "r²SCAN, with Bader's analysis of the density", "program": "our DFT code", "known_error": "In our tests on over 100 crystals, our DFT code's and VASP's mean charges of an element differed by 0.01 e in the median, and by about 0.3 e at most, in perchlorates, where our DFT code's match a calculation with all the electrons."}, "notes": ["Sites are numbered by element in the order of the structure's list, and are given only where an element's atoms differ by 0.05 e or more.", "A Bader charge is not an oxidation state: in a salt it's usually smaller, and in an alloy it also counts how the atoms share the space.", "Our own script averages the atoms' charges, and gives any maximum of the density on a bond between two like atoms of a non-metal or metalloid to those atoms.", "Electrons between the atoms, as in an electride, count as an atom's unless the density has a maximum there."], "values": {"mean_charges_e": {"Y": 1.71, "Ni": -0.06, "As": -0.77}, "charges_of_unlike_sites_e": {"Ni1": 0.09, "Ni2": -0.13}, "mean_basin_volumes_Å3": {"Y": 15.0, "Ni": 11.9, "As": 19.1}}, "structure": {"cell": {"a": 3.979, "c": 6.49}, "sites": [["Y", "1a", 0, 0, 0], ["Ni", "1b", 0, 0, 0.5], ["Ni", "2d", "1/3", "2/3", 0.3398], ["As", "2d", "1/3", "2/3", 0.718]], "relaxed_in": "r²SCAN", "starting_structure": "a calculated one from the Open Quantum Materials Database"}, "ground_state": {"method": "r²SCAN", "program": "our DFT code", "energy_above_hull_meV_per_atom": 60, "magnetic_order": "none"}, "notes_on_the_results": {"notes": ["The remaining notes are on the crystal's structure and ground state.", "Another structure of this formula, one from Alexandria in space group C2/m, lies 54 meV per atom below the crystal."]}, "run_times": {"this_property": ["Our DFT code, r²SCAN single point with Bader charges (6 atoms, 1,176 k-points): 23 s on 4 vCPUs (AMD EPYC)."]}}